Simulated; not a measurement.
{"formula": "KHg2AlSe4", "space_group": "I222", "property": "effective masses", "method": {"name": "r²SCAN+rVV10 without spin–orbit coupling or phonons, as the bare bands' conductivity masses, averaged over each edge's carriers at 300 K", "program": "The DFT code and BoltzTraP2 26.3.1", "known_error": "In our tests against HSE06 with spin–orbit coupling, r²SCAN's mean masses were 8% off for the electrons of 12 semiconductors and 13% off for the holes of nine, which were mostly too light."}, "notes": ["A carrier's mass is the harmonic mean over directions.", "The distance to the next band is the least at one k-point, among the states within 0.1 eV of the edge.", "Spin–orbit coupling on its heavy atoms can change the masses markedly.", "Coordinates of k are in the reciprocal axes of the conventional cell.", "The remaining notes are on the crystal's structure and ground state.", "The gap in r²SCAN+rVV10 is typically 20 to 30% too narrow, by our tests."], "structure": {"cell": {"a": 6.74, "b": 7.927, "c": 8.554}, "sites": [["K", "2a", 0, 0, 0], ["Hg", "4j", 0, 0.5, 0.1815], ["Al", "2c", 0, 0, 0.5], ["Se", "8k", 0.2018, 0.1839, 0.3435]], "relaxed_in": "r²SCAN+rVV10", "starting_structure": "a calculated one from the Alexandria database"}, "values": {"electron_mass_mₑ": 0.24, "electron_masses_by_direction_mₑ": {"along a": 0.16, "along b": 0.27, "along c": 0.4}, "electron_density_of_states_mass_mₑ": 0.25, "effective_density_of_conduction_states_at_300_K_per_cm3": 3.1e+18, "conduction_bottom_at": "Γ", "distance_to_the_next_conduction_band_eV": 2.81, "hole_mass_mₑ": 1.3, "hole_masses_by_direction_mₑ": {"along c": 0.96, "along b": 1.5, "along a": 1.6}, "hole_density_of_states_mass_mₑ": 1.2, "effective_density_of_valence_states_at_300_K_per_cm3": 3.4e+19, "valence_top_at": "zone-boundary point k = (0, 0, 1)", "distance_to_the_next_valence_band_eV": 0.23}, "ground_state": {"method": "r²SCAN+rVV10", "program": "dft", "energy_above_hull_meV_per_atom": 26, "magnetic_order": "none"}, "run_times": {"this_property": ["r²SCAN+rVV10 single point with band energies (8 atoms, 45 k-points, bands at 46 k-points): 23 s on 4 vCPUs (Intel Xeon).", "r²SCAN+rVV10 single point with band energies, 5 runs (8 atoms, 45 k-points): from 9 s (bands at 84 k-points) to 27 s (bands at 320 k-points) on 16 vCPUs (Intel Xeon), summing to 1.9 min.", "BoltzTraP2, band interpolation and Boltzmann transport (8 atoms, 4 bands, 507 irreducible k-points): 19 s on 4 vCPUs (AMD EPYC).", "Together these used 32 vCPU-minutes."]}}